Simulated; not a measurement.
{"formula": "Hf4TiZn5", "space_group": "P4/mmm", "property": "orbital make-up of the electronic states", "method": {"name": "r²SCAN, with Löwdin's projections of the states", "program": "our DFT code", "known_error": "In our tests on 61 crystals, our DFT code and VASP agreed within 0.05 eV on a centre and 1 point on a share nine times in ten, but another choice of orbitals often changes a share by 10 to 60% of itself, and typically moves a centre by 0.1 eV, or by 0.3 for an early metal's d and 0.7 for a metal's p."}, "notes": ["Our DFT code projects the states on free atoms' orbitals, made orthogonal by Löwdin's method, and our own script averages over energy, so counts and shares are approximate.", "A shell's centre is the mean energy of the middle 80% of its filled states, over all its element's atoms, and its marks are the means around their 10% and 90% points. Its count includes its share of the bonds, so a formally empty shell has one too.", "In our tests against measurement (in arXiv:1505.05245 and arXiv:2007.11150), r²SCAN put the d states of Zn and Cd 1.6 to 3.2 eV too high.", "Energies are from the Fermi level, and states are counted down to −17 eV. A shell may have gaps between its marks, so its centre is a mean and needn't be a level. Weight in a distant band can pull a mark far out, and the centre too.", "Densities of states are of both spins, and are converged to about 5%, except beside narrow peaks and in dips. Those at the Fermi level are averaged over about 0.1 eV, so beside a steep edge they take in its tail.", "The rest of the states lies in shells that aren't named, such as most elements' outer s, or in no orbital, as between the atoms. Most metals' empty p shells aren't projected on, so their neighbours' counts and shares take in part of that weight.", "These states are calculated without spin–orbit coupling, which would split Hf 5d."], "caution": "The crystal's structure or ground state is in some doubt; see the notes after the results.", "values": {"filled_shells": {"Hf 5d": {"electrons_per_atom": 3.6, "centre_eV": -1.97, "lower_mark_eV": -5.5, "upper_mark_eV": -0.4}, "Ti 3d": {"electrons_per_atom": 3.2, "centre_eV": -1.42, "lower_mark_eV": -4.5, "upper_mark_eV": -0.3}, "Zn 3d": {"electrons_per_atom": 9.9, "centre_eV": -7.42, "lower_mark_eV": -7.6, "upper_mark_eV": -7.2}}, "states_at_the_fermi_level_per_eV_per_atom": 0.24, "mean_states_per_eV_per_atom_in_ranges_from_the_fermi_level": {"−1.5 to 0 eV": 0.71, "−0.3 to 0 eV": 0.45, "0 to 0.3 eV": 0.22, "0 to 1.5 eV": 0.66}, "shares_at_the_fermi_level_percent": {"Hf 5d": 64, "Ti 3d": 19, "Zn 3d": 1, "the rest": 16}, "states_at_the_fermi_level_per_eV_per_atom_of_its_element": {"Hf 5d": 0.38, "Ti 3d": 0.45, "Zn 3d": 0.007}}, "structure": {"cell": {"a": 3.249, "c": 16.251}, "sites": [["Hf", "2g", 0, 0, 0.1934], ["Hf", "2g", 0, 0, 0.3978], ["Ti", "1a", 0, 0, 0], ["Zn", "1d", 0.5, 0.5, 0.5], ["Zn", "2h", 0.5, 0.5, 0.0896], ["Zn", "2h", 0.5, 0.5, 0.2955]], "relaxed_in": "r²SCAN", "starting_structure": "a calculated one from the Alexandria database"}, "ground_state": {"method": "r²SCAN", "program": "our DFT code", "energy_above_hull_meV_per_atom": 18, "magnetic_order": "antiferromagnetic", "kind_of_order_is_decided_in_this_method": false}, "notes_on_the_results": {"notes": ["Within 1.5 eV of the Fermi level the density of states, per eV and atom and averaged over about 0.1 eV, is highest (1.25) at −0.70 eV. It stays above half of that from −0.97 to −0.28 eV. Within 1.5 eV of the Fermi level it is lowest (0.18) at +0.10 eV.", "The remaining notes are on the crystal's structure and ground state.", "The magnetic order is undecided, since the lowest states are too close to rank with confidence. Only some starts reach its moments, and DFT often gives such a metal moments that the real one lacks, so this one's may not be real."]}, "run_times": {"this_property": ["Our DFT code, r²SCAN single point with density of states (20 atoms, 396 k-points, 2,420-point k-mesh for the density of states, spin-polarised): 5.6 min on 16 vCPUs (Intel Xeon)."]}}